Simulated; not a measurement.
{"formula": "CaSc2HfS6", "space_group": "R3", "property": "elastic stiffness", "method": {"name": "r²SCAN, from the stresses under strains of about 1% with the atoms relaxed, at 0 K", "program": "dft", "known_error": "In our tests of r²SCAN on semiconductors and insulators without moments, the bulk modulus was typically 6% from the measured one (167 crystals), and the shear modulus 4%, mostly too high (57)."}, "notes": ["The constants are the independent ones, in Voigt's notation, with x along a and y in the plane of a and b.", "The first three moduli are a polycrystal's, as Hill's means of Reuss's and Voigt's bounds, and they give the sound speeds and the Debye temperature. The hydrostatic bulk modulus is a single crystal's, in the limit of zero pressure. The minimum conductivity is Cahill's estimate of what vibrations alone would carry in the same solid fully disordered, at high temperature, and isn't the crystal's.", "An elastically stable crystal can still have unstable vibrations.", "The values leave out spin–orbit coupling.", "The remaining notes are on the crystal's structure and ground state.", "The gap in r²SCAN is typically 20 to 30% too narrow, by our tests."], "values": {"bulk_modulus_GPa": 79.3, "shear_modulus_GPa": 33.7, "young_modulus_GPa": 88.6, "poisson_ratio": 0.31, "elastically_stable": true, "elastic_constants_GPa": {"C11": 124, "C12": 64.1, "C13": 55.0, "C33": 118, "C44": 38.7, "C14": -3.5, "C15": 4.2}, "density_g_per_cm3": 3.74, "hydrostatic_bulk_modulus_GPa": 79.2, "bulk_modulus_bounds_GPa": [79.2, 79.4], "shear_modulus_bounds_GPa": [33.2, 34.3], "universal_anisotropy_index": 0.18, "bulk_over_shear_modulus": 2.35, "young_moduli_along_x_y_z_GPa": [82.0, 82.0, 86.3], "linear_compressibilities_along_x_y_z_per_TPa": [3.91, 3.91, 4.82], "longitudinal_sound_speed_km_per_s": 5.77, "transverse_sound_speed_km_per_s": 3.0, "mean_sound_speed_km_per_s": 3.36, "debye_temperature_K": 356, "minimum_lattice_thermal_conductivity_W_per_m_K": 0.83}, "structure": {"cell": {"a": 6.575, "c": 17.836}, "sites": [["Ca", "3a", 0, 0, 0], ["Sc", "3a", 0, 0, 0.1994], ["Sc", "3a", 0, 0, 0.7048], ["Hf", "3a", 0, 0, 0.5121], ["S", "9b", 0.0023, 0.3217, 0.1106], ["S", "9b", 0.0606, 0.7066, 0.2738]], "relaxed_in": "r²SCAN", "starting_structure": "a calculated one from the Alexandria database"}, "ground_state": {"method": "r²SCAN", "program": "dft", "energy_above_hull_meV_per_atom": 53, "magnetic_order": "none"}, "run_times": {"this_property": ["r²SCAN relaxation in a fixed cell for the elastic constants, 5 runs (10 atoms, 98 k-points): from 7 s (2 steps) to 19 s (5 steps) on 16 vCPUs (AMD EPYC), summing to 73 s."]}}